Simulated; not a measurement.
{"formula": "HfTiRh2Sb2", "space_group": "Pm", "property": "spin–orbit splittings at the band edges", "method": {"name": "r²SCAN with spin–orbit coupling", "program": "dft", "known_error": "In our tests on 11 semiconductors with no atom heavier than tellurium, r²SCAN's split-off energies were typically 5% under the measured ones (in Carrier and Wei, arXiv:cond-mat/0403409), while its gaps are usually too narrow, and its spin splittings have had only one test against measurement (Sakano et al., arXiv:1205.3005)."}, "notes": ["The bands, and so the gap, were made self-consistent with spin–orbit coupling, with no atom moved.", "Coordinates of k are in the reciprocal axes of the conventional cell."], "caution": "The crystal's structure or ground state is in some doubt; see the notes after the results.", "values": {"r²SCAN_gap_without_the_coupling_eV": 1.04, "r²SCAN_gap_with_the_coupling_eV": 1.01, "valence_top_at": "Γ", "conduction_bottom_at": "zone-boundary point k = (0, 0.5, 0.5)", "valence_split_off_energy_eV": 0.1, "valence_spin_splitting_meV": 0, "conduction_spin_splitting_meV": 0, "conduction_spin_splitting_coefficient_α_eV_Å": "under 0.05"}, "structure": {"cell": {"a": 8.75, "b": 4.378, "c": 13.124, "beta": 109.47}, "sites": [["Hf", "1a", 0, 0, 0], ["Hf", "1a", 0.2508, 0, 0.4985], ["Hf", "1a", 0.5014, 0, 0], ["Hf", "1b", 0.1243, 0.5, 0.7483], ["Ti", "1a", 0.7482, 0, 0.4968], ["Ti", "1b", 0.3766, 0.5, 0.2499], ["Ti", "1b", 0.6246, 0.5, 0.7467], ["Ti", "1b", 0.8749, 0.5, 0.2499], ["Rh", "1a", 0.1868, 0, 0.8744], ["Rh", "1a", 0.4402, 0, 0.372], ["Rh", "1a", 0.6873, 0, 0.8707], ["Rh", "1a", 0.9338, 0, 0.3731], ["Rh", "1b", 0.0637, 0.5, 0.1287], ["Rh", "1b", 0.3173, 0.5, 0.6243], ["Rh", "1b", 0.5662, 0.5, 0.128], ["Rh", "1b", 0.8075, 0.5, 0.6205], ["Sb", "1a", 0.1258, 0, 0.251], ["Sb", "1a", 0.3778, 0, 0.7489], ["Sb", "1a", 0.6263, 0, 0.2502], ["Sb", "1a", 0.8703, 0, 0.7449], ["Sb", "1b", 0.2518, 0.5, 0.0028], ["Sb", "1b", 0.5015, 0.5, 0.496], ["Sb", "1b", 0.7504, 0.5, 0.9987], ["Sb", "1b", 0.9965, 0.5, 0.4972]], "relaxed_in": "r²SCAN", "starting_structure": "a calculated one from the Open Quantum Materials Database"}, "ground_state": {"method": "r²SCAN", "program": "dft", "energy_above_hull_meV_per_atom": 7, "magnetic_order": "none"}, "notes_on_the_results": {"notes": ["Without the coupling, the valence edge at Γ has three levels within 3.1 meV. With it, the second pair of levels there lies 2.1 meV lower than the first, and the third 102 meV lower. That fits one threefold level which the crystal field has split, with a split-off energy of 101 meV, though the levels' orbitals weren't examined.", "Without the coupling, the conduction edge isn't a threefold level that lies clear of the other bands, so it gets no split-off energy.", "Spins at the valence edge: the band's two branches lie within 1 meV of each other. At Γ the level is fourfold, or nearly, so no one linear coefficient describes it. In the directions that were tried, a step of 0.004 Å⁻¹ parts the two levels nearest the gap as an α of up to 0.09 eV Å would, which doesn't count.", "Spins at the conduction edge: the band's two branches lie within 1 meV of each other. Near the zone-boundary point k = (0, 0.5, 0.5) they have no splitting that is linear in k, or one with a coefficient under 0.05 eV Å. The fit gives about 0.026, which is too small to be resolved here.", "The remaining notes are on the crystal's structure and ground state.", "Without spin–orbit coupling, a narrow gap in r²SCAN of a compound of Sb, Te, Hg or Tl can be too wide as well as too narrow."]}, "run_times": {"this_property": ["r²SCAN+SOC single point with band energies (24 atoms, 18 k-points, with a search for the band edges over many further k-points): 4.5 min on 16 vCPUs (AMD EPYC)."]}}